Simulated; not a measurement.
{"formula": "Cu2MnIn", "space_group": "Fm-3m", "property": "relaxed structure and formation energy", "method": {"name": "r²SCAN", "program": "dft", "known_error": "On magnetic metals in our tests, it missed measured formation enthalpies by 0.08 eV per atom and volumes by 2% on average."}, "notes": ["A learned potential took the relaxation's first steps, and DFT finished it. No distortion of lower symmetry was looked for, except any that an order of spins or orbitals brings, so the crystal may be unstable against one.", "The hull is built from a list of measured and predicted phases of these elements, in the same method. Most of those were relaxed by a learned potential and then loosely by DFT, which in a few left the potential's cell as it was.", "In our tests the cohesive energies of 22 transition metals missed by 0.4 eV per atom on average, and a compound carries its elements' errors in proportion.", "The states at the Fermi level are averaged over about 0.1 eV.", "Our list of phases has no other structure of this formula, so none was compared.", "r²SCAN can give a metal moments that are too large, or that the real one lacks, and can choose the wrong order."], "values": {"formation_energy_eV_per_atom": -0.055, "energy_above_hull_meV_per_atom": 4, "cohesive_energy_eV_per_atom": 3.41, "band_gap_eV": 0.0, "states_at_fermi_level_per_eV_per_atom": 0.34, "unenhanced_sommerfeld_coefficient_mJ_per_K2_per_mol_of_atoms": 0.79, "density_g_per_cm3": 8.39, "volume_Å3_per_atom": 14.69, "magnetic_order": "ferromagnetic", "kind_of_order_is_decided_in_this_method": true, "net_moment_μB_per_formula_unit": 4.02, "dimensions_of_bonding": 3, "is_polar": false, "nearest_neighbours_Å": {"Cu–In": 2.67, "Cu–Mn": 2.67}, "neighbours": {"Cu": "4 Mn at 2.67 Å, 4 In at 2.67 Å and 6 Cu at 3.09 Å", "Mn": "8 Cu at 2.67 Å and 6 In at 3.09 Å", "In": "8 Cu at 2.67 Å and 6 Mn at 3.09 Å"}, "lowest_mixture_of_other_formulas": [{"formula": "MnCu4In", "space_group": "P6_3mc", "share_of_atoms": 0.682, "formation_energy_eV_per_atom": -0.062, "structure_is_from": "the Materials Project"}, {"formula": "Mn3In", "space_group": "P6_3/mmc", "share_of_atoms": 0.182, "formation_energy_eV_per_atom": -0.032, "structure_is_by_analogy": true}, {"formula": "CuIn2", "space_group": "Fm-3m", "share_of_atoms": 0.136, "formation_energy_eV_per_atom": -0.078, "structure_is_by_analogy": true}], "energy_above_that_mixture_meV_per_atom": 4}, "measured": ["Measured at an unlisted temperature: a = 6.187 Å (Physica Status Solidi, Sectio A: Applied Research 3, 959, 1970; COD 1524976). The relaxed volume is 0.8% smaller.", "Measured: density 8.24 g/cm³ (Heusler).", "Measured: saturation moment per atom 1 μB (moment per Mn).", "Measured: saturation moment per atom 1.01 μB (L2_1 (Heusler), per Mn atom, from saturation magnetisation at 0 K, magnetic measurements).", "Measured: volume 14.80 Å³/atom (diffraction).", "Measured: volume 15.02 Å³/atom (diffraction)."], "structure": {"cell": {"a": 6.171}, "sites": [["Cu", "8c", 0.25, 0.25, 0.25], ["Mn", "4a", 0, 0, 0], ["In", "4b", 0.5, 0.5, 0.5]], "relaxed_in": "r²SCAN", "before_relaxation": {"source": "a measured one from the Crystallography Open Database", "space_group": "Fm-3m", "cell": {"a": 6.187}, "sites": [["Cu", "8c", 0.25, 0.25, 0.25], ["Mn", "4a", 0, 0, 0], ["In", "4b", 0.5, 0.5, 0.5]]}}, "notes_on_the_results": {"notes": ["The formation energy is relative to fcc Cu, antiferromagnetic δ-Mn (lower in r²SCAN than its usual form) and tetragonal In.", "The relaxed crystal is itself among the listed phases, one from the Materials Project, and the Materials Project or the COD lists a sample in its space group."]}, "run_times": {"relaxation_and_ground_state": ["r²SCAN single point, 6 runs (spin-polarised): from 4 s (4 atoms, 9×9×9 k-mesh, light settings) to 57 s (8 atoms, 720 k-points) on 4 vCPUs (AMD EPYC), summing to 1.8 min.", "r²SCAN single point, 2 runs (16 atoms, 256 k-points, spin-polarised, light settings): 19 to 33 s each on 16 vCPUs.", "r²SCAN relaxation (4 atoms, 9×9×9 k-mesh, spin-polarised, 3 steps): 15 s on 4 vCPUs (AMD EPYC).", "r²SCAN relaxation, 2 runs (spin-polarised): 12 s (4 atoms, 15×15×15 k-mesh, 3 steps) and 96 s (8 atoms, 360 k-points, 7 steps) on 16 vCPUs.", "r²SCAN single point with band energies (4 atoms, 15×15×15 k-mesh, bands at 132 k-points, spin-polarised): 23 s on 4 vCPUs (AMD EPYC).", "Together these used 52 vCPU-minutes."]}}